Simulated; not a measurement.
{"formula": "C15H10N4", "space_group": "P-1", "property": "refractive index and optical absorption", "method": {"name": "r²SCAN+rVV10 by independent particles, moved to HSE06's gap, without excitons, local fields, phonons or spin–orbit coupling", "program": "dft", "known_error": "In our tests on three crystals of molecules or rare-gas atoms the refractive index was 6 to 9% too high, partly because their relaxed cells are denser than the measured ones."}, "notes": ["Local fields, which are strong in a molecule or a molecular ion, would lower the index most along its bonds, and can halve the birefringence.", "The onsets rest on HSE06's gap, which is too narrow in such crystals, and leave out excitons, which lower a real edge and so take back much of that error, or reverse it. In our two tests, that gap lay 0.3 and 0.4 eV above the measured edge of absorption.", "Coordinates of k are in the reciprocal axes of the conventional cell."], "caution": "The crystal's structure or ground state is in some doubt; see the notes after the results.", "structure": {"cell": {"a": 6.847, "b": 6.924, "c": 13.984, "alpha": 81.61, "beta": 90.38, "gamma": 71.29}, "sites": [["C", "2i", -0.0217, 0.2743, 0.0976], ["C", "2i", 0.0562, 0.1993, 0.7611], ["C", "2i", 0.0568, 0.7366, 0.9871], ["C", "2i", 0.0284, 0.2814, 0.1917], ["C", "2i", 0.0821, 0.2118, 0.8568], ["C", "2i", 0.0872, 0.7523, 0.0828], ["C", "2i", 0.0013, 0.7853, 0.4391], ["C", "2i", 0.1292, 0.6914, 0.7405], ["C", "2i", 0.142, 0.7773, 0.2805], ["C", "2i", 0.2284, 0.2619, 0.2261], ["C", "2i", 0.269, 0.2758, 0.3231], ["C", "2i", 0.284, 0.7342, 0.1232], ["C", "2i", 0.3107, 0.7462, 0.2189], ["C", "2i", 0.3882, 0.2279, 0.1614], ["C", "2i", 0.3736, 0.7477, 0.4188], ["H", "2i", 0.129, 0.0715, 0.578], ["H", "2i", -0.0539, 0.6554, 0.4336], ["H", "2i", 0.1888, 0.1693, 0.7171], ["H", "2i", 0.058, 0.7712, 0.5133], ["H", "2i", 0.2339, 0.1911, 0.8881], ["H", "2i", 0.4128, 0.7089, 0.0767], ["H", "2i", 0.3615, 0.7603, 0.4951], ["H", "2i", 0.4633, 0.7267, 0.2485], ["H", "2i", 0.5231, 0.4061, 0.5885], ["H", "2i", 0.4403, 0.863, 0.3854], ["N", "2i", 0.1687, 0.7837, 0.3753], ["N", "2i", 0.2534, 0.6718, 0.6837], ["N", "2i", 0.297, 0.2867, 0.4038], ["N", "2i", 0.4876, 0.8019, 0.8956]], "relaxed_in": "r²SCAN+rVV10", "starting_structure": "a measured one from the Crystallography Open Database"}, "values": {"refractive_index_at_long_wavelengths": 2.28, "electronic_permittivity": 5.84, "refractive_index_at_589_nm": 1.15, "refractive_index_at_589_nm_by_polarisation": {"at 21° from c": 0.06, "at 15° from b": 1.4, "at 23° from a": 1.99}, "birefringence_at_long_wavelengths": 1.871, "birefringence_at_589_nm": 1.93, "abbe_number": null, "onset_of_direct_absorption_at_1_per_μm_eV": 1.46, "onset_above_band_gap_eV": 0.07, "onset_of_direct_absorption_at_10_per_μm_eV": 1.68, "direct_absorption_at_589_nm_per_μm": null, "efficiency_of_an_ideal_solar_cell_0.5_μm_thick_by_direct_absorption_percent": 23.7}, "ground_state": {"method": "r²SCAN+rVV10", "program": "dft", "energy_above_hull_meV_per_atom": 367, "magnetic_order": "none"}, "notes_on_the_results": {"notes": ["Every transition is moved up by 0.43 eV, which makes the least direct gap 1.45 eV, as in HSE06. The band gap in HSE06 is 1.40 eV, and without phonons nothing is absorbed between the two.", "The transition across r²SCAN+rVV10's least direct gap, at the zone-boundary point k = (0, 0.5, 0.5), is forbidden or nearly so: its Kane energy 2|p|²/m is under 0.01 eV. The first transition at that point whose mean Kane energy is 1 eV or more lies 0.26 eV higher.", "Some polarisation reaches 1 per μm at 1.45 eV, and at 1.79 eV all of them do, a spread of 0.35 eV. The first polarisation lies at 35° from c and the last at 19° from a, 78° apart.", "Up to 8 eV, the mean ε₂, smoothed by 0.1 eV, has 7 peaks, of which the lowest in energy and the most prominent are 24 at 1.8 eV, 2.3 at 4.4 eV, 2.2 at 5.4 eV and 2.3 at 6.2 eV.", "Light of 589 nm lies above the direct gap, so the index there is the real part of a complex one, which we haven't tested and which can change fast with the wavelength. The mean index doesn't rise from 656 nm to 486, where it is 1.67 and 1.25, so it has no Abbe number.", "The mean indices, the absorption, its onsets and the efficiency are from n and k averaged over the three principal polarisations, whose permittivities are the eigenvalues of the complex tensor. The electronic permittivity is the mean of those eigenvalues in the static limit, and so needn't be the mean index squared. At 589 nm the three polarisations have indices of 0.06, 1.40 and 1.99, and coefficients 4πk/λ of 91, 0.75 and 0.09 per μm. The onsets that are given for single polarisations are for linear ones, which needn't be these. Where the polarisations differ much, a real film or powder can be far from their mean, depending on its grains' size and orientation. For the first polarisation, ε₁ is negative, and a flat face would reflect 99% of the light, so the coefficient says how fast light dies away inside the crystal, and not how much of a beam is absorbed. No mean absorption is given at that wavelength, since at least one polarisation both absorbs and has a negative ε₁, with a reflectance of over 90%, so its coefficient is no fair measure of its absorption. Strong transitions at lower photon energies push at least one polarisation's ε₁ near or below zero there. Local fields and those transitions' lifetimes would move and weaken that resonance, so the values at this wavelength are only rough.", "Sunlight (AM1.5G) offers 33.1 mA/cm² above the band gap of 1.40 eV, of which a film 500 nm thick on a mirror, with no reflection at its front, absorbs 23.6 by direct transitions. With only the radiative loss of a perfect absorber with that gap, a film's efficiency would be 23.7%.", "At photon energies where a polarisation has a negative ε₁ and an ε₂ under 0.05, it reflects light and hardly absorbs it, so its k counts as zero in the absorption, the onsets and the efficiency. That holds for a uniform film, and for these smeared lines, which have no far tails. Lines with tails could absorb much of that light, and so could a film of very fine grains, unless all three ε₁ are negative. Counting that k would raise the efficiency from 23.7 to 30.6%. Part of the solar current comes from photon energies at which a polarisation has a negative ε₁, and a flat face would reflect over 90% of its light. Leaving those k out would lower the efficiency from 23.7 to 19.9%.", "The remaining notes are on the crystal's structure and ground state.", "The crystal's relaxation moved far from the starting structure.", "Its volume ends 7% smaller than in the measured structure from which it began. The calculation leaves out thermal and zero-point expansion.", "In our tests on crystals of molecules, so narrow a gap in r²SCAN+rVV10 was typically 25 to 40% narrower than HSE06's, which may itself be too narrow."]}, "run_times": {"this_property": ["HSE06 single point with band energies (58 atoms, 18 k-points, bands at 10 k-points): 69 s on 32 vCPUs (Intel Xeon).", "r²SCAN+rVV10 single point with independent-particle optics (58 atoms, 60 k-points, 30-point k-mesh for the optics, 236 bands, k·p interpolation between the k-points): 78 s on 16 vCPUs (Intel Xeon).", "r²SCAN+rVV10 single point with independent-particle optics (58 atoms, 60 k-points, 1 k-point for the optics, 70 empty bands): 45 s on 16 vCPUs (Intel Xeon).", "Together these used 70 vCPU-minutes."]}}